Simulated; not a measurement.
{"formula": "Ba2MgPt3Sb4", "space_group": "P-4m2", "property": "Mössbauer parameters", "of": {"nucleus": "121Sb"}, "method": {"name": "r²SCAN+rVV10", "program": "dft", "known_error": "In our tests its isomer shifts missed 16 measured ones by 0.5 mm/s on average, and its quadrupole couplings missed 83 measured ones of various elements, three of them Sb's, by 10% in the median."}, "notes": ["The parameters are for atoms at rest. Velocities are for the γ ray of 37.13 keV. The coupling is eQVzz, for the ground level's tabulated quadrupole moment Q of −543 mb (Stone, IAEA, INDC(NDS)-0833, 2021). A site's number counts its element's sites in the structure's order.", "The isomer shift is against InSb, from the density at the nucleus by a straight line that is fitted to the measured shifts of 16 sites. In our tests that line put InSb itself at +0.47 mm/s, and not at zero. How well it ranks similar crystals hasn't been tested.", "Spin–orbit coupling is left out, which can move the gradients at and beside Pt and Sb. In our tests it moved some heavy elements' by next to nothing, and Bi's in Bi₂Se₃ by over half."], "structure": {"cell": {"a": 4.725, "c": 11.087}, "sites": [["Ba", "2g", 0, 0.5, 0.2549], ["Mg", "1a", 0, 0, 0], ["Pt", "1b", 0.5, 0.5, 0], ["Pt", "2g", 0, 0.5, 0.6166], ["Sb", "1c", 0.5, 0.5, 0.5], ["Sb", "1d", 0, 0, 0.5], ["Sb", "2g", 0, 0.5, 0.8611]], "relaxed_in": "r²SCAN+rVV10", "starting_structure": "a calculated one from the Alexandria database"}, "values": {"sites": {"Sb1": {"isomer_shift_mm_per_s": -0.3, "quadrupole_coupling_mm_per_s": 8.02, "Vzz_1e21_V_per_m2": -18.3, "asymmetry": 0, "Vzz_axis": "along c"}, "Sb2": {"isomer_shift_mm_per_s": -0.29, "quadrupole_coupling_mm_per_s": 7.88, "Vzz_1e21_V_per_m2": -18.0, "asymmetry": 0, "Vzz_axis": "along c"}, "Sb3": {"isomer_shift_mm_per_s": 1.26, "quadrupole_coupling_mm_per_s": 6.09, "Vzz_1e21_V_per_m2": -13.9, "asymmetry": 0.27, "Vzz_axis": "at right angles to c"}}, "mean_isomer_shift_mm_per_s": 0.49}, "ground_state": {"method": "r²SCAN+rVV10", "program": "dft", "energy_above_hull_meV_per_atom": 32, "magnetic_order": "none"}, "notes_on_the_results": {"notes": ["By Löwdin's projections, Sb1's valence shell holds 1.63 s and 3.30 p electrons, of which the p orbital along the axis of Vzz holds 1.23 electrons, and the two across it 1.03 each on average; Sb2's valence shell holds 1.62 s and 3.30 p electrons, of which the p orbital along the axis of Vzz holds 1.23 electrons, and the two across it 1.04 each on average; Sb3's valence shell holds 1.60 s and 3.91 p electrons, of which the p orbital along the axis of Vzz holds 1.41 electrons, and the two across it 1.25 each on average. These counts move charge from anions to cations, so they compare only between sites with like neighbours, and to about 0.03 electron. In our tests such counts followed large changes of a gradient, but not always those of about 10%. In a few test crystals an s electron was worth about −19 mm/s of shift, and a p electron +1."]}, "run_times": {"this_property": ["r²SCAN+rVV10 single point with electric field gradients, 2 runs (10 atoms): 21 s (768 k-points) and 32 s (1,620 k-points) on 16 vCPUs (AMD EPYC).", "r²SCAN+rVV10 single point (10 atoms, 384 k-points): 54 s on 4 vCPUs (AMD EPYC).", "Together these used 18 vCPU-minutes."]}}